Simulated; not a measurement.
{"molecule": "Ga(O)H", "what": "The cross section and rate for the ionisation of hydridooxogallium by electrons, with its polarisability, in the gas", "formula": "HGaO", "about": "Each species is calculated as one molecule in vacuum, in its lowest form found. Molecules are chosen to fill series, and some have never been made.", "series": ["The ions of M(O)H, in the gas", "The ions of Ga(O)X, in the gas"], "method": {"structure": "The lowest form found of the neutral, a singlet, from starts that the learned potential OrbMol-v2 proposed. It was relaxed in ωB97X-D3(BJ), in PySCF.", "cross_section": "The binary-encounter-Bethe (BEB) model of Kim and Rudd (Phys. Rev. A 50, 3954), a formula with no fitted constant, on the binding and kinetic energies of Hartree–Fock orbitals from PySCF 2.15.1. Those are in def2-TZVP. The level with the largest share (100%) of the orbital that ωB97X-D3(BJ)'s ion lacks is moved to ωB97M-V's vertical ionisation energy, as is any that lies above that, and the others keep Hartree–Fock's energies, which are often too deep. The rates depend strongly on those levels, so they're rougher than the peak. It's the total over all the ions that a collision gives, but leaves out excitation followed by autoionisation. Orbitals of like energies are listed together. Atoms beyond Ne have that basis uncontracted, and SBKJC core potentials, after Huo and Kim (Chem. Phys. Lett. 319, 576). Ionisation from those cores is left out.", "on_G₀W₀'s_levels": "The same sum, on ωB97X-D3(BJ)'s orbitals in that basis, with their binding energies from PySCF's G₀W₀ (density-fitted, by analytic continuation), and with no level moved. Each estimates a band of the photoelectron spectrum, without spin–orbit coupling, though beyond about 20 eV a real band often breaks up into satellites. Levels that DFT puts deeper than 40 eV only keep DFT's energies, and are marked so. A level's make-up is Löwdin's, in the free atoms' orbitals.", "dipole_and_polarisability": "ωB97M-V without its VV10 term, in PySCF, with all electrons in x2c-TZVPPall and diffuse functions. The polarisability is the electronic part alone, from the dipole in small static fields."}, "checks_against_measurements": ["On 13 measured peak cross sections of main-group molecules (etchants, CO2 and halides of Si, Ga, Ge and Sn), BEB on Hartree–Fock's levels is off by a mean of 1.54 Å² (20.6%), and it misses the limits that were set beforehand (20% in values, 50% in their differences, and 85% of those with the right sign). Its mean signed error is -9.8%, and its largest is 3.71 Å². Its differences between related molecules are 38% off, and 10 of the 11 that are clearly not zero have the right sign. On those 13, BEB on G₀W₀'s levels is off by 22.7%, and misses the limits too. On 7 more (alcohols, oxides of nitrogen and C2H2), which are too few to judge, the two are off by 12.5% and 20.6%, or 16.1% and 19.5% with a rough value for SiMe4.", "The rates, and the cross sections away from the peak, aren't checked.", "On 240 measured photoelectron bands up to 20 eV, of 50 small closed-shell molecules with no metal (matched in order), G₀W₀ is off by a mean of 0.24 eV (1.6%) and at most 1.0 eV, which passes the limit of 3% that was set beforehand. On 58 measured first bands of closed shells, many with heavy atoms, G₀W₀ is off by a mean of 0.15 eV (1.3%) and at most 0.5 eV, which passes the limit of 3% that was set beforehand. Radicals' aren't checked.", "On 16 measured polarisabilities (of hydrides, halides, three metallocenes and OsO4), ωB97M-V is off by a mean of 0.31 Å³ (3.6%), which passes the limit of 6% that was set beforehand, as do its trends. It had no case like this one, so this counts as unchecked."], "vertical_ionisation_energy_eV": {"ωB97M-V": 9.96, "PBE0-D3(BJ)": 9.94, "r²SCAN-D4": 10.11, "B2GP-PLYP-D3(BJ)": 10.21, "CCSD(T)": 10.27}, "Hartree–Fock_orbitals_[binding_eV,kinetic_eV,electrons]": [[11.1, 55.8, 4, "moved to the ionisation energy"], [12.3, 53.5, 2], [16.2, 24.5, 2], [30.3, 194.6, 2], [32.9, 352.6, 8], [34.2, 226.0, 2], [124.1, 166.8, 6], [180.1, 88.6, 2], [557.6, 794.7, 2]], "BEB_cross_section_Å²": {"10 eV": 0.00693, "12 eV": 0.385, "15 eV": 1.09, "20 eV": 2.23, "30 eV": 3.71, "50 eV": 4.99, "70 eV": 5.34, "100 eV": 5.31, "200 eV": 4.48, "500 eV": 2.88, "1000 eV": 1.85}, "its_peak": {"eV": 81, "Å²": 5.38}, "BEB_rate_coefficient_for_Maxwellian_electrons_m³_per_s": {"kT = 2 eV": {"value": 1.9e-16, "with_the_methods'_highest_and_lowest_ionisation_energies": [1.6e-16, 1.9e-16]}, "kT = 3 eV": {"value": 1.4e-15, "with_the_methods'_highest_and_lowest_ionisation_energies": [1.2e-15, 1.4e-15]}, "kT = 5 eV": {"value": 8.3e-15, "with_the_methods'_highest_and_lowest_ionisation_energies": [7.6e-15, 8.3e-15]}, "kT = 10 eV": {"value": 3.9e-14, "with_the_methods'_highest_and_lowest_ionisation_energies": [3.7e-14, 3.9e-14]}}, "on_G₀W₀'s_levels": {"G₀W₀_levels_[binding_eV,kinetic_eV,electrons,make-up]": [[10.2, 57.7, 4, "84% O 2p"], [11.6, 55.5, 2, "72% O 2p"], [15.6, 26.8, 2, "40% H 1s, 39% Ga 4s"], [25.5, 255.5, 2, "59% Ga 3d, 31% O 2s"], [27.7, 354.6, 8, "100% Ga 3d"], [28.7, 165.9, 2, "50% O 2s, 38% Ga 3d"], [106.2, 165.7, 6, "100% Ga 3p", "DFT's"], [157.0, 88.0, 2, "99% Ga 3s", "DFT's"], [521.6, 794.0, 2, "100% O 1s", "DFT's"]], "BEB_cross_section_Å²": {"12 eV": 0.339, "15 eV": 1.05, "20 eV": 2.22, "30 eV": 3.74, "50 eV": 5.12, "70 eV": 5.51, "100 eV": 5.51, "200 eV": 4.71, "500 eV": 3.07, "1000 eV": 1.98}, "its_peak": {"eV": 83, "Å²": 5.56}, "BEB_rate_coefficient_for_Maxwellian_electrons_m³_per_s": {"kT = 2 eV": 1.7e-16, "kT = 3 eV": 1.3e-15, "kT = 5 eV": 8.1e-15, "kT = 10 eV": 3.9e-14}, "agreement": "Its first level, at 10.19 eV, is 2% above ωB97M-V's vertical ionisation energy. Its peak is 3% above that on Hartree–Fock's levels, and its rate at kT = 3 eV is 5% below theirs."}, "in_ωB97M-V": {"dipole_moment_D": 4.84, "mean_polarisability_Å³": 4.77}, "atoms_in_ωB97X-D3(BJ)_Å": "Ga 0.000 0.000 0.000; O -1.345 0.435 0.824; H 1.250 -0.403 -0.762", "run_times": ["ωB97X-D3(BJ) relaxations of a neutral species, with its vibrations, and its single points in four functionals and with spin–orbit coupling, and its ions at that structure, its Hartree–Fock orbitals and its dipole in small fields, in PySCF (3 atoms): 99 s on 4 vCPUs (AMD EPYC).", "ωB97X-D3(BJ) single points of a neutral and its cation, with the neutral's Hartree–Fock orbitals and G0W0 levels, in PySCF (3 atoms): 16 s on 4 vCPUs (AMD EPYC)."]}